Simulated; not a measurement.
{"formula": "RbLiInF5", "space_group": "C2/c", "property": "effective masses", "method": {"name": "r²SCAN without spin–orbit coupling or phonons, as the bare bands' conductivity masses, averaged over each edge's carriers at 300 K", "program": "The DFT code and BoltzTraP2 26.3.1", "known_error": "We have no test on bands as narrow as its holes', whose masses depend strongly on the functional, and whose real carriers often hop as small polarons, while in our tests the electrons' masses of 12 semiconductors were 8% off HSE06's."}, "notes": ["A carrier's mass is the harmonic mean over directions.", "The distance to the next band is the least at one k-point, among the states within 0.1 eV of the edge.", "Values are capped at 50 mₑ. A heavier mass is only rough, and the interpolation's noise can make it far too light.", "Coordinates of k are in the reciprocal axes of the conventional cell.", "The remaining notes are on the crystal's structure and ground state.", "The gap of a halide in r²SCAN is typically 25 to 35% too narrow, by our tests."], "caution": "Some of these results are doubtful; see the notes after them.", "structure": {"cell": {"a": 7.319, "b": 9.857, "c": 7.969, "beta": 114.03}, "sites": [["Rb", "4e", 0, 0.3382, 0.25], ["Li", "4e", 0, 0.6917, 0.25], ["In", "4a", 0, 0, 0], ["F", "4e", 0, 0.0635, 0.25], ["F", "8f", 0.0875, 0.1938, 0.6044], ["F", "8f", 0.2074, 0.4296, 0.9031]], "relaxed_in": "r²SCAN", "starting_structure": "a calculated one from the Alexandria database"}, "values": {"electron_mass_mₑ": 0.68, "electron_masses_by_direction_mₑ": {"at 2° from c": 0.61, "at 2° from the normal to the bc plane": 0.72, "along b": 0.73}, "electron_density_of_states_mass_mₑ": 0.68, "effective_density_of_conduction_states_at_300_K_per_cm3": 1.4e+19, "conduction_bottom_at": "Γ", "distance_to_the_next_conduction_band_eV": 2.24, "hole_mass_mₑ": 15, "hole_masses_by_direction_mₑ": {"at 10° from the normal to the bc plane": 5.5, "along b": "over 50", "at 10° from c": "over 50"}, "hole_density_of_states_mass_mₑ": 26, "effective_density_of_valence_states_at_300_K_per_cm3": 3.3e+21, "valence_top_at": "near k = (0.31, 0, −0.47)", "distance_to_the_next_valence_band_eV": 0.0}, "ground_state": {"method": "r²SCAN", "program": "dft", "energy_above_hull_meV_per_atom": 25, "magnetic_order": "none"}, "notes_on_the_results": {"notes": ["The valence band comes within 0.02 eV of its top at Γ too.", "Holes, whose edge lies at a point near k = (0.31, 0, −0.47): 5.55 mₑ at 10° from the normal to the bc plane, 71 along b and 120 at 10° from c, with a harmonic mean of 14.8. Their band comes within 0.02 eV of that edge at Γ, where the gap counts as direct. Their density-of-states mass, with all bands and valleys, is 26.0 mₑ. At the edge's own wavevector, the next band lies 0.10 eV lower. Among the states within 0.1 eV of the edge, that vertical distance falls to zero.", "A check of the slopes at some points suggests that the interpolation makes the holes about 8% too heavy."]}, "run_times": {"this_property": ["r²SCAN single point with band energies, 5 runs (16 atoms, 45 k-points): from 9 s to 31 s (both of those: bands at 320 k-points) on 16 vCPUs, summing to 1.8 min.", "r²SCAN single point with band energies (16 atoms, 45 k-points, bands at 1 k-point): 13 s on 4 vCPUs (Intel Xeon).", "BoltzTraP2, band interpolation and Boltzmann transport (16 atoms, 13 bands, 550 irreducible k-points): 10 s on 4 vCPUs (Intel Xeon).", "Together these used 30 vCPU-minutes."]}}